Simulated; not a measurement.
{"formula": "La4Sb3", "space_group": "I-43d", "property": "shifts of the vibrations at Γ with pressure", "method": {"name": "harmonic modes at Γ, from force constants by displacements in r²SCAN+rVV10, in cells with 2% less and more volume, with the shape and atoms relaxed", "program": "The DFT code, with our own scripts for the modes and their slopes", "known_error": "In our only test on a metal, Sb, the slope was nearly twice the measured one, while in 14 insulators without moments, half of 62 measured slopes, all under 10 cm⁻¹ per GPa, were met within 0.4."}, "notes": ["A Grüneisen parameter is −d ln ν/d ln V, and a slope is that times the frequency over the bulk modulus, both at zero pressure and 0 K.", "In our tests, two codes' Grüneisen parameters differed by up to 0.15 for lines above 170 cm⁻¹, and mostly by up to 0.4 for those from 90 to 150, and none under 90 was compared. For a line near 90 cm⁻¹ that pressure softens fast, they were −5.9 and −4.4.", "In our tests on 20 non-magnetic metals in r²SCAN, 1.5 times the k-points along each axis changed the highest line's Grüneisen parameter by 3% or less in 18, and by 10 and 14% in the other two.", "The k-points can move a metal's low modes far: in our tests a denser mesh raised one by half in one metal, and made a large imaginary one real in another.", "The values leave out spin–orbit coupling."], "caution": "Some of these results are doubtful; see the notes after them.", "structure": {"cell": {"a": 9.675}, "sites": [["La", "16c", 0.0708, 0.0708, 0.0708], ["Sb", "12a", 0.375, 0, 0.25]], "relaxed_in": "r²SCAN+rVV10", "starting_structure": "a measured one from the Crystallography Open Database"}, "values": {"highest_mode_slope_cm-1_per_GPa": 4.1, "highest_mode_gruneisen_parameter": 1.7, "least_gruneisen_parameter_of_modes_from_50_cm-1": 0.4, "modes": [{"frequency_cm-1": 62, "symmetry": "T2", "allowed_in": "Raman and infrared", "gruneisen_parameter": 2.1, "slope_cm-1_per_GPa": 2.2, "kinetic_energy_and_motion": "La 78%, Sb 22%"}, {"frequency_cm-1": 64, "symmetry": "T1", "allowed_in": "neither Raman nor infrared", "gruneisen_parameter": 0.6, "slope_cm-1_per_GPa": 0.6, "kinetic_energy_and_motion": "La 69%, Sb 31%"}, {"frequency_cm-1": 66, "symmetry": "T1", "allowed_in": "neither Raman nor infrared", "gruneisen_parameter": 1.4, "slope_cm-1_per_GPa": 1.6, "kinetic_energy_and_motion": "La 75%, Sb 25%"}, {"frequency_cm-1": 72, "symmetry": "E", "allowed_in": "Raman", "gruneisen_parameter": 1.2, "slope_cm-1_per_GPa": 1.4, "kinetic_energy_and_motion": "Sb 74%, La 26%"}, {"frequency_cm-1": 75, "symmetry": "A2", "allowed_in": "neither Raman nor infrared", "gruneisen_parameter": 0.4, "slope_cm-1_per_GPa": 0.5, "kinetic_energy_and_motion": "Sb 59%, La 41%"}, {"frequency_cm-1": 95, "symmetry": "T2", "allowed_in": "Raman and infrared", "gruneisen_parameter": 1.8, "slope_cm-1_per_GPa": 2.9, "kinetic_energy_and_motion": "La 73%, Sb 27%"}, {"frequency_cm-1": 96, "symmetry": "T2", "allowed_in": "Raman and infrared", "gruneisen_parameter": 1.9, "slope_cm-1_per_GPa": 3.0, "kinetic_energy_and_motion": "Sb 74%, La 26%"}, {"frequency_cm-1": 97, "symmetry": "E", "allowed_in": "Raman", "gruneisen_parameter": 2.0, "slope_cm-1_per_GPa": 3.3, "kinetic_energy_and_motion": "La 83%, Sb 17%"}, {"frequency_cm-1": 98, "symmetry": "A1", "allowed_in": "Raman", "gruneisen_parameter": 1.9, "slope_cm-1_per_GPa": 3.0, "kinetic_energy_and_motion": "La 100%"}, {"frequency_cm-1": 106, "symmetry": "T1", "allowed_in": "neither Raman nor infrared", "gruneisen_parameter": 1.6, "slope_cm-1_per_GPa": 2.8, "kinetic_energy_and_motion": "La 89%"}, {"frequency_cm-1": 115, "symmetry": "E", "allowed_in": "Raman", "gruneisen_parameter": 1.8, "slope_cm-1_per_GPa": 3.5, "kinetic_energy_and_motion": "La 90%"}, {"frequency_cm-1": 120, "symmetry": "A2", "allowed_in": "neither Raman nor infrared", "gruneisen_parameter": 2.6, "slope_cm-1_per_GPa": 5.3, "kinetic_energy_and_motion": "La 59%, Sb 41%; stretches La–Sb"}, {"frequency_cm-1": 138, "symmetry": "T2", "allowed_in": "Raman and infrared", "gruneisen_parameter": 1.5, "slope_cm-1_per_GPa": 3.4, "kinetic_energy_and_motion": "Sb 70%, La 30%; stretches La–Sb"}, {"frequency_cm-1": 140, "symmetry": "T1", "allowed_in": "neither Raman nor infrared", "gruneisen_parameter": 1.5, "slope_cm-1_per_GPa": 3.6, "kinetic_energy_and_motion": "Sb 68%, La 32%; stretches La–Sb"}, {"frequency_cm-1": 142, "symmetry": "T2", "allowed_in": "Raman and infrared", "gruneisen_parameter": 1.5, "slope_cm-1_per_GPa": 3.6, "kinetic_energy_and_motion": "Sb 68%, La 32%; stretches La–Sb"}, {"frequency_cm-1": 145, "symmetry": "T1", "allowed_in": "neither Raman nor infrared", "gruneisen_parameter": 1.7, "slope_cm-1_per_GPa": 4.1, "kinetic_energy_and_motion": "Sb 65%, La 35%; stretches La–Sb"}], "bulk_modulus_GPa": 60}, "ground_state": {"method": "r²SCAN+rVV10", "program": "dft", "energy_above_hull_meV_per_atom": 0, "magnetic_order": "none"}, "notes_on_the_results": {"notes": ["If it's really a metal, free electrons largely hide the infrared lines.", "A separate calculation of its harmonic spectrum, by frozen waves, found no imaginary mode at its own wavevectors."]}, "run_times": {"this_property": ["r²SCAN+rVV10 relaxation in a fixed cell, 3 runs (14 atoms, 6×6×6 k-mesh): from 14 s (1 step) to 31 s (3 steps) on 16 vCPUs, summing to 62 s.", "r²SCAN+rVV10 finite-difference Γ-point phonons with their ground state, 3 runs (14 atoms, 6×6×6 k-mesh): 5.1 to 5.3 min each on 16 vCPUs (AMD EPYC), summing to 16 min.", "Together these used 4.4 vCPU-hours."]}}